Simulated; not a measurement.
{"formula": "Ag3F4", "space_group": "P6_3/m", "property": "band gap", "method": {"name": "HSE06, without phonons or spin–orbit coupling", "program": "dft", "known_error": "In our tests HSE06 and r²SCAN disagreed on which magnets are half-metals, as on Co₂MnSi and Co₂FeSi, and we have no test of one spin's gap against measurement."}, "notes": ["HSE06 exaggerates a metal's splitting of the spins, and can make a half-metal of one that really has no such gap, or no moments.", "The calculation keeps the crystal's symmetry, so it could miss a gap that needs orbitals or charges to order, or atoms to pair.", "The remaining notes are on the crystal's structure and ground state.", "Without a U, r²SCAN can turn an insulating oxide or halide with moments into a metal.", "r²SCAN can give a metal moments that are too large, or that the real one lacks, and can choose the wrong order."], "caution": "The crystal's structure or ground state is in some doubt; see the notes after the results.", "values": {"band_gap_eV": 0.0, "gap_of_one_spin_eV": 2.83, "sizes_of_the_largest_moments_within_atomic_spheres_μB": {"Ag": 0.22, "F": 0.12}}, "structure": {"cell": {"a": 7.331, "c": 4.608}, "sites": [["Ag", "6h", 0.0334, 0.3642, 0.25], ["F", "2c", "1/3", "2/3", 0.25], ["F", "6h", 0.3361, 0.2719, 0.25]], "relaxed_in": "r²SCAN", "starting_structure": "a calculated one from the Open Quantum Materials Database"}, "ground_state": {"method": "r²SCAN", "program": "dft", "energy_above_hull_meV_per_atom": 27, "band_gap_eV": 0.0, "magnetic_order": "ferromagnetic", "kind_of_order_is_decided_in_this_method": false}, "notes_on_the_results": {"notes": ["It is a half-metal in HSE06: the majority spin has a gap of 2.83 eV, with the Fermi level about 0.8 eV above the gap's lower edge.", "In r²SCAN it is a half-metal too.", "The remaining notes are on the crystal's structure and ground state.", "The crystal lies 27 meV per atom above another structure of this formula, one built by analogy with a form of ErAg₅F₈, in space group I-42d.", "The magnetic order is undecided, since the lowest states are too close to rank with confidence."]}, "run_times": {"this_property": ["HSE06 single point with band energies (14 atoms, 96 k-points, bands at 8 k-points, spin-polarised): 4.1 min on 16 vCPUs (AMD EPYC).", "PBEsol+U single point (14 atoms, 16 k-points, spin-polarised): 8 s on 4 vCPUs (AMD EPYC).", "HSE06 single point (14 atoms, 96 k-points, spin-polarised): 95 s on 16 vCPUs (AMD EPYC).", "Together these used 92 vCPU-minutes."]}}